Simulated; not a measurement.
{"formula": "Ca3La2N4", "space_group": "C2/m", "property": "electronic permittivity and Born charges", "method": {"name": "HSE06 perturbation theory, with the ions held, on the structure from r²SCAN", "program": "dft", "known_error": "In our tests of HSE06 on 19 crystals without moments, the electronic permittivity was typically 2% from the measured one, and at worst 35% too low."}, "notes": ["The structure's stability wasn't tested in HSE06."], "caution": "Some of these results are doubtful; see the notes after them.", "values": {"electronic_permittivity": null, "refractive_index": null, "principal_refractive_indices": null, "birefringence": null, "reflectance_below_the_gap": null, "electronic_polarisability_Å3_per_formula_unit": null, "electronic_permittivity_tensor": null, "born_charges_e": null}, "structure": {"cell": {"a": 11.854, "b": 3.583, "c": 9.079, "beta": 118.04}, "sites": [["Ca", "2a", 0, 0, 0], ["Ca", "4i", 0.2163, 0, 0.8376], ["La", "4i", 0.3997, 0, 0.6337], ["N", "4i", 0.1974, 0, 0.3037], ["N", "4i", 0.4057, 0, 0.1163]], "relaxed_in": "r²SCAN", "starting_structure": "a calculated one from the Alexandria database"}, "ground_state": {"method": "r²SCAN", "program": "dft", "energy_above_hull_meV_per_atom": 78, "magnetic_order": "none"}, "notes_on_the_results": {"notes": ["The numbers that follow are only as calculated, and are too unsure to count as results. The response to a field didn't converge with the k-points of our usual mesh, and no finer one was run.", "Electronic permittivity ε∞, with the ions held: 8.52 along b, and from 5.87 to 7.06 in the plane of a and c, with a mean of 7.15. Well below the gap and above the vibrations, the mean gives a refractive index of 2.673, and the birefringence is 0.496.", "Born charges in e, as means over directions: Ca1 +2.10 (principal values +1.74, +2.19 and +2.36), Ca2 +2.22 (principal values +1.66, +2.36 and +2.62), La +3.66 (principal values +1.89, +4.28 and +4.80), N1 −3.58 (principal values −5.23, −2.94 and −2.56), N2 −3.34 (principal values −4.28, −3.03 and −2.72).", "Where the gap without exact exchange is narrow or closed, as it is here, HSE06's electronic permittivity can be far off.", "The remaining notes are on the crystal's structure and ground state.", "In r²SCAN, a gap as narrow as this crystal's is often half the real one, or less."]}, "run_times": {"this_property": ["HSE06 single point (9 atoms, 48 k-points): 13 s on 16 vCPUs (Intel Xeon).", "HSE06 DFPT permittivity and Born charges with their ground state (9 atoms, 48 k-points): 21 min on 16 vCPUs (Intel Xeon).", "Together these used 5.6 vCPU-hours."]}}